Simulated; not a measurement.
{"formula": "ScTi2Cu6", "space_group": "R-3m", "property": "magnetic ground state among collinear orders", "method": {"name": "r²SCAN", "program": "dft", "known_error": "On metals with no moment on V to Ni or in an f shell in our tests, it told rightly whether a magnet has a net moment or is an antiferromagnet in 4 of 7, gave moments to 7 of 18 that have no magnetic order, and made weak magnets' moments several times too large. Its competing phases and elements may have used any of our builds. Put on one zero, their energies agreed within 0.13 meV per atom in nine of ten, but about one magnetic run in fifty ended in another state."}, "notes": ["The moments are spins alone, and a site's is that within a sphere whose radius is about 0.4 of its atom's shortest bond.", "r²SCAN can give a metal moments that are too large, or that the real one lacks, and can choose the wrong order."], "caution": "Some of these results are doubtful; see the notes after them.", "values": {"magnetic_order": "antiferromagnetic", "kind_of_order_is_decided_in_this_method": true, "net_moment_μB_per_formula_unit": 0.0, "site_moments_μB": {"Ti": [0.46, -0.46]}, "list_of_orders": [{"order": "the ground state's order (spins opposed in all of the Ti–Ti pairs at 4.23 Å and all at 5.48 Å)", "energy_meV_per_magnetic_atom": -7.1}, {"order": "spins opposed in 1/3 of the Ti–Ti pairs at 4.23 Å and all at 5.48 Å", "energy_meV_per_magnetic_atom": -4.5}, {"order": "spins opposed in 2/3 of the Ti–Ti pairs at 4.23 Å and none at 5.48 Å", "energy_meV_per_magnetic_atom": -2.9}, {"order": "parallel spins", "energy_meV_per_magnetic_atom": 0}]}, "structure": {"cell": {"a": 7.324, "c": 7.952}, "sites": [["Sc", "3a", 0, 0, 0], ["Ti", "6c", 0, 0, 0.3443], ["Cu", "18g", 0.3333, 0, 0.5]], "relaxed_in": "r²SCAN", "starting_structure": "a calculated one from the Alexandria database"}, "ground_state": {"method": "r²SCAN", "program": "dft", "energy_above_hull_meV_per_atom": 76}, "notes_on_the_results": {"notes": ["By their coarse meshes of k-points, the list's energies can be several meV off.", "Spins are parallel out to 2.48 Å, and opposed in all of the Ti–Ti pairs at 4.23 Å and in all at 4.99 Å.", "This is the lowest state found from ten collinear starts. The list's distances and energies, per Ti, are from rougher runs with fewer k-points, on the structure relaxed from parallel spins. With the full k-points, and relaxed only where that promised a gain, this state lies 6.5 meV per Ti below parallel spins. Relaxing this order promised next to no gain, so its structure is the one to which the parallel start relaxed. The list leaves out further states, from +41 up."]}}